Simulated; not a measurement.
{"formula": "Mn3Bi2Se2", "space_group": "C2/m", "property": "relaxed structure and formation energy", "method": {"name": "r²SCAN", "program": "dft", "known_error": "On magnetic metals in our tests, it missed measured formation enthalpies by 0.08 eV per atom and volumes by 2% on average. Its competing phases and elements may have used any of our builds. Put on one zero, their energies agreed within 0.13 meV per atom in nine of ten, but about one magnetic run in fifty ended in another state."}, "notes": ["A learned potential took the relaxation's first steps, and DFT finished it. No distortion of lower symmetry was looked for, except any that an order of spins or orbitals brings, so the crystal may be unstable against one.", "The values with spin–orbit coupling rest on a further run, with no atom moved and the spins started along c. All the others leave it out.", "The hull is built from a list of measured and predicted phases of these elements, in the same method. Most of those were relaxed by a learned potential and then loosely by DFT, which in a few left the potential's cell as it was.", "In our tests the cohesive energies of 22 transition metals missed by 0.4 eV per atom on average, and a compound carries its elements' errors in proportion.", "Without spin–orbit coupling, which lowers free atoms of Tl, Pb, Bi and Po, the cohesive energy is too high.", "The states at the Fermi level are averaged over about 0.1 eV.", "A label such as Mn1 counts that element's sites, in the structure's order.", "Our list of phases has no other structure of this formula, so none was compared.", "r²SCAN can give a metal moments that are too large, or that the real one lacks, and can choose the wrong order.", "r²SCAN's large moments on Mn made several metals' volumes over 5% too large in our tests."], "structure": {"cell": {"a": 12.278, "b": 8.536, "c": 8.664, "beta": 133.63}, "sites": [["Mn", "4e", 0.25, 0.25, 0], ["Mn", "4g", 0, 0.2294, 0], ["Mn", "4i", 0.4848, 0, 0.7151], ["Bi", "4i", 0.2511, 0, 0.2449], ["Bi", "4i", 0.2841, 0, 0.7958], ["Se", "8j", 0.023, 0.2127, 0.3054]], "relaxed_in": "r²SCAN", "before_relaxation": {"source": "a guess, made by putting other elements into another crystal's structure, and relaxing or resizing it with learned potentials", "space_group": "C2/m", "cell": {"a": 12.137, "b": 8.729, "c": 8.727, "beta": 133.18}, "sites": [["Mn", "4e", 0.25, 0.25, 0], ["Mn", "4g", 0, 0.2296, 0], ["Mn", "4i", 0.4796, 0, 0.7068], ["Bi", "4i", 0.2485, 0, 0.2367], ["Bi", "4i", 0.2875, 0, 0.8039], ["Se", "8j", 0.023, 0.2193, 0.3027]]}}, "values": {"formation_energy_eV_per_atom": -0.374, "energy_above_hull_meV_per_atom": 176, "cohesive_energy_eV_per_atom": 3.13, "band_gap_eV": 0.0, "states_at_fermi_level_per_eV_per_atom": 0.3, "unenhanced_sommerfeld_coefficient_mJ_per_K2_per_mol_of_atoms": 0.71, "density_g_per_cm3": 7.49, "volume_Å3_per_atom": 23.47, "magnetic_order": "ferromagnetic", "kind_of_order_is_decided_in_this_method": true, "net_moment_μB_per_formula_unit": 11.05, "formation_energy_with_spin_orbit_eV_per_atom": -0.373, "band_gap_with_spin_orbit_eV": 0.0, "states_at_fermi_level_with_spin_orbit_per_eV_per_atom": 0.36, "dimensions_of_bonding": 3, "is_polar": false, "nearest_neighbours_Å": {"Mn–Se": 2.46, "Mn–Bi": 2.95}, "neighbours": {"Mn1": "2 Se at 2.47 Å (180° apart), 4 Bi (2 at 2.98 and 2 at 3.00 Å) and 2 Mn at 3.07 Å", "Mn2": "2 Se at 2.46 Å (173° apart), 4 Bi (2 at 2.97 and 2 at 3.00 Å) and 2 Mn at 3.07 Å", "Mn3": "2 Se at 2.46 Å (174° apart) and 4 Bi at 2.95 to 3.07 Å", "Bi1": "6 Mn at 2.95 to 3.01 Å", "Bi2": "6 Mn at 2.98 to 3.07 Å", "Se": "3 Mn (2 at 2.46 and 1 at 2.47 Å) [SeMn₃ trigonal pyramid]"}, "shortest_distances_of_other_pairs_Å": {"Bi–Bi": 3.84}, "lowest_mixture_of_other_formulas": [{"formula": "MnSe", "space_group": "F-43m", "share_of_atoms": 0.571, "formation_energy_eV_per_atom": -0.94, "structure_is_from": "the Materials Project"}, {"formula": "MnBi", "space_group": "P6_3/mmc", "share_of_atoms": 0.286, "formation_energy_eV_per_atom": -0.045, "structure_is_from": "the Materials Project"}, {"formula": "Bi", "share_of_atoms": 0.143}], "energy_above_that_mixture_meV_per_atom": 176}, "notes_on_the_results": {"notes": ["The formation energy is relative to antiferromagnetic δ-Mn (lower in r²SCAN than its usual form), rhombohedral Bi and trigonal Se.", "The MnSe in the mixture lies 40 meV per atom below its usual form, which is in space group Fm-3m (COD 1541251).", "The relaxed crystal is itself among the listed phases, one built by analogy with a form of Ni₃Bi₂Se₂.", "Its electrons could fill whole bands, but these overlap the next by at least 1.10 eV."]}, "run_times": {"relaxation_and_ground_state": ["The learned potential PET-OMat, first guess at the structure, which DFT may not use (14 atoms): 7 s on 4 vCPUs (Intel Xeon).", "r²SCAN single point (14 atoms, 32 k-points, spin-polarised): 20 s on 4 vCPUs (AMD EPYC).", "r²SCAN single point, 16 runs (spin-polarised): from 15 s (14 atoms, 105 k-points, light settings) to 93 s (28 atoms, 48 k-points, light settings) on 16 vCPUs (Intel Xeon), summing to 8.9 min.", "r²SCAN relaxation, 2 runs (spin-polarised, 6 steps): 40 s (14 atoms, 144 k-points) and 49 s (28 atoms, 60 k-points) on 16 vCPUs (Intel Xeon).", "r²SCAN single point with band energies (14 atoms, 256 k-points, bands at 239 k-points, spin-polarised): 1.9 min on 16 vCPUs (Intel Xeon).", "r²SCAN single point with density of states (14 atoms, 60 k-points, 480-point k-mesh for the density of states, spin-polarised): 64 s on 16 vCPUs (Intel Xeon).", "r²SCAN+SOC single point with density of states (14 atoms, 60 k-points, 480-point k-mesh for the density of states): 2.4 min on 16 vCPUs (Intel Xeon).", "Together these used 4.2 vCPU-hours."]}}